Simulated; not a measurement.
{"formula": "Sr2CoGe2O7", "space_group": "P-42_1m", "property": "surface energy and band edges", "of": {"face": "(1 1 0)", "terminations": ["Sr, with 2 O at 0.53 Å beneath it as cut", "GeO, with 2 O at 0.70 Å beneath it as cut"]}, "method": {"name": "r²SCAN+U (U = 2.3 eV on Co) on a slab, with HSE06 for the band edges that are marked so", "program": "dft", "known_error": "Magnets with a gap are untested, and on ten faces of other crystals ionisation energies were on average 0.8 eV too low in r²SCAN and 0.4 eV off in HSE06, and up to 1.7 and 1.1 too low. No slab in those tests had a U."}, "notes": ["The slab was started in the crystal's magnetic order, and no other was tried at the face.", "The band edges are the crystal's own, and leave out the face's states in the gap, which either side may hold.", "The moments are sizes, for each element's outermost atoms, however deep those lie. Each is within a sphere whose radius is about 0.4 of its atom's shortest bond, so a change in that bond at the face changes the value by that alone.", "The cut isn't flat, but goes round some atoms.", "The cut breaks 11.4 Sr–O (2.57 to 2.86 Å), 3.2 Co–O (1.96 Å) and 1.6 Ge–O (1.79 Å) bonds per nm², for the two new faces together.", "The slab's two sides differ, so its energy and stress are their means, and any pair of numbers is in the order of the terminations.", "The slab is bare and stoichiometric. A learned potential (PET-OMat) chose its cut and starting positions, from which r²SCAN+U relaxed it, with its middle held. A reconstruction may have been missed.", "The remaining notes are on the crystal's structure and ground state.", "In our tests on oxides, the gap in r²SCAN with a U missed measured ones by 0.5 eV on average, and was about as often too wide as too narrow.", "r²SCAN+U can choose the wrong magnetic order, or give one to a crystal that really has none."], "caution": "Some of these results are doubtful; see the notes after them.", "structure": {"cell": {"a": 8.183, "c": 5.328}, "sites": [["Sr", "4e", 0.1653, 0.6653, 0.4933], ["Co", "2a", 0, 0, 0], ["Ge", "4e", 0.3574, 0.8574, 0.0496], ["O", "2c", 0, 0.5, 0.8181], ["O", "4e", 0.3616, 0.8616, 0.7263], ["O", "8f", 0.0815, 0.1798, 0.7909]], "relaxed_in": "r²SCAN+U (U = 2.3 eV on Co)", "starting_structure": "a measured one from the Crystallography Open Database", "slab": {"atoms": 72, "thickness_A": 17.4, "surface_cell": {"a": 5.33, "b": 11.57, "gamma": 90.0}}}, "values": {"mean_surface_energy_J_per_m2": 1.09, "ionisation_energy_eV": [4.44, 5.38], "electron_affinity_eV": [1.82, 2.76], "ionisation_energy_hse06_eV": [4.95, 5.77], "electron_affinity_hse06_eV": [1.49, 2.31], "empty_surface_states_below_conduction_bottom_eV": 0.53, "mean_tensile_surface_stress_averaged_over_directions_N_per_m": -0.2, "outer_atoms_move_out_from_slab_middle_A": [{"Sr": -0.39}, {"Ge": -0.17, "O": -0.09}], "moment_within_spheres_of_topmost_atoms_μB": [{"Co": 2.49}, {"Co": 2.38}], "their_moment_within_spheres_in_the_crystal_μB": [{"Co": 2.5}, {"Co": 2.5}]}, "ground_state": {"method": "r²SCAN+U", "program": "dft", "energy_above_hull_meV_per_atom": 0, "magnetic_order": "antiferromagnetic"}, "notes_on_the_results": {"notes": ["In HSE06 the crystal and the slab may have their open shells in different states, so its band edges are less sure.", "In the slab's middle, the orbitals that have a U started from the crystal's own filling. Near its faces they went on from a thinner slab's, which had started from that too. The free atoms were slightly shaken. Some or all of the outer Co ions ended in another filling than the crystal's. The outer ions' other fillings weren't searched, and one may lie lower."]}, "run_times": {"this_property": ["The learned potential PET-OMat, first guess at the structure, which DFT may not use (24 atoms): 11 s on 4 vCPUs (AMD EPYC).", "The learned potential PET-OMat, screening and relaxations of candidate slabs, 4 runs: from 3.7 min (at most 96 atoms, 1 face) to 8.9 min (at most 96 atoms, 9 faces) on 16 vCPUs, summing to 21 min.", "r²SCAN+U relaxation in a fixed cell, 12 runs (spin-polarised): from 40 s (24 atoms, 36 k-points, 5 steps) to 11 min (120 atoms, 4 k-points, cell with vacuum, 7 steps) on 16 vCPUs (AMD EPYC), summing to 56 min.", "r²SCAN+U single point, 15 runs (spin-polarised): from 25 s (24 atoms, 54 k-points) to 5.4 min (120 atoms, 9 k-points, cell with vacuum) on 16 vCPUs (AMD EPYC), summing to 30 min.", "r²SCAN+U single point, 2 runs (24 atoms, spin-polarised): 46 s (36 k-points) and 75 s (40 k-points) on 4 vCPUs (AMD EPYC).", "r²SCAN+U single point with band energies, 4 runs (spin-polarised, cell with vacuum): from 4.7 min (72 atoms, 8 k-points, bands at 22 k-points) to 14 min (144 atoms, 6 k-points, bands at 17 k-points) on 16 vCPUs (AMD EPYC), summing to 34 min.", "r²SCAN+U single point with band energies (24 atoms, 36 k-points, bands at 1 k-point, spin-polarised): 48 s on 4 vCPUs (AMD EPYC).", "HSE06 single point with band energies (24 atoms, 36 k-points, bands at 3 k-points, spin-polarised): 2.2 min on 16 vCPUs (AMD EPYC).", "HSE06 single point, with its SCF unconverged, 2 runs (72 atoms, 4 k-points, spin-polarised, cell with vacuum): 16 to 40 min each on 32 vCPUs (AMD EPYC).", "HSE06 single point, 2 runs (48 atoms, 6 k-points, spin-polarised, cell with vacuum): 2.2 to 2.6 h each on 16 vCPUs (AMD EPYC).", "HSE06 single point, out of memory (96 atoms, 4 k-points, spin-polarised, cell with vacuum): 2.2 min on 32 vCPUs (AMD EPYC).", "Together these used 146 vCPU-hours.", "These runs were for 4 cuts of its faces together."]}}